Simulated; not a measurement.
{"step": "BH2Br* → BH2* + Br*", "face": "Mo(110)", "about": "Part of a network of reactions for the thermal atomic layer deposition of Mo on itself. The slab was cut from the crystal at rev-vdW-DF2's lattice (a = 3.149 Å), and is 6.7 Å thick, with its lowest 50% of atoms held. In rev-vdW-DF2's tests of this slab with Cl, CO and an adatom, a finer k-mesh than the energies' moved an energy of adsorption by up to 0.03 eV (1.5%), a wider cell (where the site was the same) by 0.02 eV (0.8%), and more held layers by 0.02 eV (0.9%), where the percentages are of those energies' mean size. ", "method": "Plane-wave PAW DFT in our DFT code. rev-vdW-DF2 made the structures and vibrations, from starts that learned potentials proposed, and r²SCAN+rVV10, optB88-vdW and RPBE are single points on those structures. optB88-vdW is close kin to rev-vdW-DF2, so their agreement shows little, and RPBE has no dispersion, so it binds large fragments too weakly. A star marks what is adsorbed. Each fragment is alone in its cell on a clean face, where a film that grows is crowded and rough. Energies are electronic, with no zero-point energy unless they say so. The slab is Mo64, with its lowest 32 atoms held, in a cell of 1.12 nm² by 22.5 Å, with a dipole correction. Its k-mesh is 2×2 shifted for structures and 3×3 for energies, which are extrapolated from a Gaussian smearing of 0.2 eV. Each energy had a search for lower electronic states. rev-vdW-DF2's also tested for a magnet, and the other methods have spin only where it found one. Wavenumbers are with the slab held still, so by the reduced mass the stretch of a bond to one of its atoms is too low, by up to about half where that atom is much the lighter. Reactants and products are each at their lowest found, and apart, from runs that aren't among those timed here. Free molecules and solids were relaxed in rev-vdW-DF2 too, in cells and meshes of their own, and each method has one cutoff for them and the slab. Atoms count as bonded within 1.22 times the sum of their covalent radii plus 0.1 Å, and hollows of different stacking aren't told apart.", "search": "The learned potential PET-MAD began 18 scans and 40 guesses with the bonds half made, and refined the lowest, which it also tried at 24 other places. Another learned potential climbed from 32 copies of the lowest tops. DFT tried 3 of the lowest paths, and a lower one may exist. Moves between sites and conformers are taken to be faster than the step. One calculator jumped between all these structures, which is the likely cause of any warning on its trajectory's energy.", "known_errors": ["Against 15 barriers of small molecules on Ru, Rh, Ir and NiAl, derived from measurements (three are those of functionals that match molecular beams, one of them RPBE), the mean absolute error was 0.41 eV (46% of the mean size) in rev-vdW-DF2, 0.50 (55%) in r²SCAN+rVV10, 0.35 (39%) in optB88-vdW and 0.16 (18%) in RPBE. On average rev-vdW-DF2 put the 7 from the gas 0.56 eV (77%) too low, the 5 splittings on the surface 0.29 eV (31%) too low and the 3 recombinations 0.28 eV (22%) too high. In rev-vdW-DF2, 29 differences between them of over 0.2 eV (0.87 on average) were 58% off, and 86% had the right sign. So rev-vdW-DF2 missed our pass mark (0.2 eV and 25%, with differences under 50% off and 85% right in sign). RPBE met it. Trends between faces are barely tested. No measured case had a halogen, a precursor or a large ligand, or was on Mo or a silicide.", "A random 162 steps were searched again on PET-MAD alone, about three times as hard and from another seed. In rev-vdW-DF2 its top was over 0.1 eV lower (about 14% of a typical barrier) in 24, and that much higher in 11. Only 10 of the lower ones were converged saddles that lead to the products, and those were at most 0.5 eV lower.", "As a test of the program alone, VASP made r²SCAN+rVV10 single points on the same structures for 1099 steps of smaller fragments without spin. Its barriers differed from our DFT code's by a mean 0.004 eV (0.6% of their mean size), and by at most 0.03."], "outcome": "The top is a saddle that was converged on DFT's forces, with a negative curvature along its mode. DFT relaxations from its two sides gave the structures before and after it. Those could stop at 0.05 eV/Å, so either may be a shelf and no true minimum. The saddle's mode hardly changes the reacting B–Br distance, so it's mainly another motion, such as a turn, a slide or an approach to the slab.", "top_above_the_reactants_eV": {"rev-vdW-DF2": 0.03, "r²SCAN+rVV10": 0.02, "optB88-vdW": 0.03, "RPBE": 0.07, "range": "0.05 eV, of values near zero (0.01 eV without RPBE)"}, "top_above_the_free_molecule_eV": {"rev-vdW-DF2": -2.92, "r²SCAN+rVV10": -3.17, "optB88-vdW": -2.78, "RPBE": -2.09, "range": "1.08 eV, 39% of their mean size (0.39 eV without RPBE)", "signs": "agree"}, "reaction_energy_eV": {"rev-vdW-DF2": -1.04, "r²SCAN+rVV10": -1.17, "optB88-vdW": -1.03, "RPBE": -0.95, "range": "0.22 eV, 21% of their mean size (0.14 eV without RPBE)", "signs": "agree"}, "rates": {"about": "By transition-state theory, at kT/h over the highest in free energy of the top and the two sides, with no tunnelling, diffusion or count of equivalent paths. Where two fragments meet, a constant is per site, and is to be multiplied by both coverages. The adsorbate's atoms vibrate harmonically on a rigid slab, with imaginary modes and those under 50 cm⁻¹ raised to that, which understates the entropy of what is loosely bound.", "°C": [200, 300, 400], "forward": {"rev-vdW-DF2_zero_point_change_to_the_top_eV": -0.01, "rev-vdW-DF2_prefactor_over_the_top_at_300_°C_per_s": "1.8e+12", "log10_rate_constant_per_s": {"rev-vdW-DF2": [12.1, 12.1, 12.2], "r²SCAN+rVV10": [12.1, 12.2, 12.2], "optB88-vdW": [12.0, 12.1, 12.1], "RPBE": [11.7, 11.8, 11.9], "range": [0.4, 0.4, 0.3], "range_without_RPBE": [0.1, 0.1, 0.1]}}, "backward": {"rev-vdW-DF2_zero_point_change_to_the_top_eV": 0.03, "rev-vdW-DF2_prefactor_over_the_top_at_300_°C_per_s": "1.2e+12", "log10_rate_constant_per_s": {"rev-vdW-DF2": [0.4, 2.4, 3.8], "r²SCAN+rVV10": [-0.9, 1.3, 2.9], "optB88-vdW": [0.4, 2.4, 3.8], "RPBE": [0.9, 2.8, 4.1], "range": [1.8, 1.5, 1.2], "range_without_RPBE": [1.3, 1.1, 0.9]}}, "from_the_gas": {"about": "Of an ideal gas that is trapped at every collision, and then either leaves or takes this step, on 15 sites a nm².", "collisions_per_site_and_s_at_10_Pa": [8400.0, 7600.0, 7000.0], "log10_chance_per_collision": {"rev-vdW-DF2": [0.0, 0.0, 0.0], "r²SCAN+rVV10": [0.0, 0.0, 0.0], "optB88-vdW": [0.0, 0.0, 0.0], "RPBE": [0.0, 0.0, 0.0], "range": [0.0, 0.0, 0.0], "range_without_RPBE": [0.0, 0.0, 0.0]}}}, "in_rev-vdW-DF2": {"apart": {"BH2Br*": "B to 3 Mo; H to 1 Mo (×2); Br to 1 Mo", "BH2*": "B to 4 Mo; H to 1 Mo (×2)", "Br*": "Br to 3 Mo"}, "along_the_path": {"before": {"eV_against_the_top_on_the_structures_mesh": -0.02, "parting_B1–Br4_Å": 2.08, "bonded": "B to 3 Mo; H to 1 Mo (×2); Br to 1 Mo"}, "top": {"eV_against_the_top_on_the_structures_mesh": 0.0, "parting_B1–Br4_Å": 2.12, "bonded": "B to 3 Mo; H to 1 Mo (×2); Br to 1 Mo"}, "after": {"eV_against_the_top_on_the_structures_mesh": -0.75, "parting_B1–Br4_Å": 4.5, "bonded": "B to 3 Mo; H to 1 Mo (×2); Br to 3 Mo"}}, "at_the_top": {"bonds_to_the_slab_Å": {"B1–Mo(s)": [2.26, 2.29, 2.48], "H2–Mo(s)": [2.07], "H3–Mo(s)": [1.96], "Br4–Mo(s)": [2.65]}, "own_bonds_Å": {"B1–H2": 1.26, "B1–H3": 1.27, "B1–Br4": 2.12}, "bader_charge_e": -0.77, "bader_charges_e": {"B1": 0.73, "H2": -0.53, "H3": -0.52, "Br4": -0.45}, "work_function_eV": {"clean": 4.84, "with_it": 4.64}, "d_band_centre_of_the_bonded_atoms_when_clean_eV": -0.21, "largest_move_of_a_slab_atom_Å": 0.11, "wavenumbers_cm-1": "8i 79 140 333 374 449 603 817 894 1186 1975 2103", "structure_Å": "B1 0.00 0.00 1.64; H2 -0.86 0.81 2.08; H3 -0.23 -1.22 1.94; Br4 1.88 0.33 2.56; Mo(s) 1.55 1.09 0.05; Mo(s) -0.25 -1.53 0.00; Mo(s) -1.22 1.14 0.08"}}, "notes": ["No barrier was sought between the gas and its adsorbed state."], "run_times": ["a search for a fragment's poses with the learned potential PET-MAD (68 atoms): 116 s on 16 vCPUs (AMD EPYC).", "a search for a step's saddles with the learned potential PET-MAD (68 atoms): 637 s on 16 vCPUs (Intel Xeon).", "rev-vdW-DF2 search for a saddle and its ends in our DFT code, with the learned potential PET-MAD choosing the steps, 2 runs (68 atoms): 690 to 742 s each on 16 vCPUs (Intel Xeon).", "rev-vdW-DF2 relaxation of a slab in our DFT code (64 atoms): 29 s on 16 vCPUs (AMD EPYC).", "rev-vdW-DF2 single point on a slab in our DFT code, with a search for lower electronic states, 3 runs (64 to 68 atoms): 19 to 413 s each on 16 vCPUs (AMD EPYC).", "r²SCAN+rVV10 single point on a slab in our DFT code, with a search for lower electronic states, 2 runs (64 to 68 atoms): 123 to 130 s each on 16 vCPUs (AMD EPYC).", "optB88-vdW single point on a slab in our DFT code, with a search for lower electronic states, 2 runs (64 to 68 atoms): 37 to 125 s each on 16 vCPUs (AMD EPYC).", "RPBE single point on a slab in our DFT code, with a search for lower electronic states, 2 runs (64 to 68 atoms): 32 to 46 s each on 16 vCPUs (AMD EPYC).", "searches for saddles and their ends with a learned potential, and not DFT (68 atoms): 14 s on one shared H100.", "rev-vdW-DF2 force constants of an adsorbate by finite differences in our DFT code (68 atoms): 303 s on 16 vCPUs (AMD EPYC)."]}